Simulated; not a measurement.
{"material": "amorphous Si₇₆B₂₄ oxynitride with 50% N", "nominal_atomic_percent": {"B": 9.58, "N": 30.03, "O": 30.03, "Si": 30.35}, "how_its_cells_were_made": "The learned potential PET-MAD-S 1.6 cooled 6 melts of about 98 atoms (starting temperature 4100 to 4400 K) at 110 to 120 K/ps, with its pressure corrected to DFT's, to 45% of their starting temperature, and then to 300 K in a few ps. VASP, in r²SCAN+rVV10 without spin, then relaxed each glass's atoms and volume at 0 K. Springs kept the hot anions from pairing. So fast a quench leaves more disorder than a real glass has, and the composition may really crystallise or unmix.", "caution": "Some of these results are doubtful; see the notes after them.", "cell": "Number 3 of 6. One cell's values scatter about the glass's.", "atoms_in_the_cell": {"B": 10, "N": 30, "O": 30, "Si": 30}, "structure": {"method": "A learned potential's quench, last relaxed in r²SCAN+rVV10 by our DFT code.", "cubic_cell_side_angstrom": 10.595, "positions_angstrom": {"B": [[7.26, 4.29, 0.85], [4.82, 3.09, 5.4], [1.13, 8.66, 1.42], [7.92, 1.41, 9.06], [9.36, 7.36, 0.5], [8.37, 7.47, 5.11], [3.35, 8.43, 8.49], [8.97, 3.19, 9.83], [7.47, 9.08, 0.82], [5.24, 9.06, 10.12]], "N": [[3.15, 3.96, 0.54], [1.93, 8.41, 8.28], [9.21, 8.63, 4.87], [4.22, 6.24, 1.3], [7.13, 1.91, 3.16], [0.48, 0.85, 8.94], [9.76, 5.27, 6.56], [3.57, 3.04, 5.73], [9.7, 3.25, 8.43], [0.98, 9.39, 0.12], [2.13, 1.4, 0.68], [9.08, 6.46, 1.58], [9.91, 8.82, 8.36], [7.33, 4.65, 2.43], [6.12, 3.17, 4.96], [1.57, 8.73, 5.09], [2.15, 7.63, 1.37], [10.58, 0.87, 1.53], [6.03, 4.18, 0.25], [7.96, 10.08, 1.77], [8.63, 4.15, 0.26], [8.45, 8.37, 0.06], [0.08, 8.81, 2.48], [4.1, 8.2, 9.7], [2.31, 10.45, 2.93], [3.82, 8.02, 3.5], [6.58, 1.68, 8.77], [1.69, 2.55, 3.57], [5.35, 10.27, 9.42], [8.34, 0.35, 8.24]], "O": [[8.69, 2.76, 5.68], [1.17, 4.36, 5.02], [0.24, 6.6, 4.34], [2.36, 5.43, 3.08], [8.25, 6.44, 4.23], [5.83, 8.45, 5.1], [3.8, 10.14, 5.19], [5.8, 1.2, 1.0], [5.68, 10.01, 3.01], [10.19, 0.11, 6.39], [7.68, 0.44, 5.36], [5.71, 10.46, 6.84], [4.13, 2.01, 9.5], [8.38, 6.6, 8.71], [6.54, 7.42, 2.73], [0.52, 4.79, 0.25], [4.8, 3.8, 2.64], [1.12, 2.44, 6.69], [10.49, 7.14, 10.27], [1.69, 6.45, 6.53], [8.6, 1.92, 10.14], [7.04, 8.8, 8.29], [6.11, 8.8, 0.55], [7.84, 7.25, 6.34], [7.55, 4.56, 7.3], [3.82, 8.39, 7.04], [1.8, 3.27, 9.19], [2.52, 6.09, 9.65], [10.46, 4.34, 2.59], [9.69, 0.35, 3.82]], "Si": [[0.58, 8.38, 9.41], [1.3, 4.21, 3.29], [6.61, 10.47, 8.22], [6.64, 0.52, 2.24], [2.0, 2.82, 5.33], [3.12, 6.78, 2.52], [9.64, 10.29, 2.31], [9.91, 10.48, 7.98], [2.94, 2.48, 10.39], [2.84, 9.45, 4.06], [6.31, 3.47, 3.17], [5.51, 8.44, 3.47], [4.91, 9.37, 6.05], [0.61, 2.43, 8.25], [8.31, 6.01, 7.24], [1.95, 4.7, 10.22], [0.8, 0.49, 0.06], [4.68, 4.56, 1.13], [7.45, 1.99, 4.88], [3.3, 7.09, 0.14], [2.06, 8.04, 6.58], [8.94, 3.76, 6.95], [9.8, 4.93, 1.2], [1.58, 1.2, 2.38], [9.14, 10.32, 5.2], [0.15, 8.22, 4.12], [0.5, 5.73, 5.69], [8.37, 8.21, 8.95], [5.49, 1.27, 9.97], [7.75, 6.27, 2.71]]}}, "density": {"method": "The volume that VASP's r²SCAN+rVV10 gave after the learned potential's quench.", "known_error": "It was 4% from the measured density (root mean square) in 45 oxide glasses and dense films.", "g_per_cm3": 2.58}, "thermal_conductivity": {"method": "Calculated by the harmonic theory of Allen and Feldman, in r²SCAN+rVV10 without spin, by our plane-wave PAW DFT code. That relaxed the cell's atoms again at its volume, to 0.003 eV/Å, and found its force constants by perturbation theory, at 500 eV and Γ. They were interpolated to 4×4×4 wavevectors, with the long-ranged forces of the Born charges. A mode's diffusivity sums its couplings to the others by the heat flux, and we gave that sum's delta function a Gaussian's standard deviation of 1.9 meV, which is four spacings of the lower half of the modes. The modes have Bose–Einstein statistics, and the structure is frozen at every temperature. Anharmonicity, the long free paths of sound waves, any electrons' heat and a film's interfaces are left out.", "known_error": "It usually reads low, and it failed its check on films. For about 55 bulk oxide glasses at room temperature, it gave a median 0.8 of the measured value, and 0.65 to 1.1 for eight in ten. About a quarter of those were measured as diffusivities, which we multiplied by our own heat capacities. For 19 oxide and nitride films the median was 0.8 too, but that range was 0.5 to 1.6, and it predicted the changes between one laboratory's films no better than assuming none. In–Zn and In–Ga–Zn oxides read 0.45 to 0.75, and no oxide of Hf or Zr could be checked. Other temperatures are nearly unchecked, and the cold values can be much lower still, as Si₃N₄'s was at 100 K.", "at_300_k_w_per_m_k": 1.07, "along_x_y_and_z_at_300_k_w_per_m_k": [1.05, 1.03, 1.14], "by_temperature_w_per_m_k": {"100 K": 0.432, "150 K": 0.662, "200 K": 0.837, "250 K": 0.97, "300 K": 1.07, "400 K": 1.22, "500 K": 1.31, "600 K": 1.36}}, "dielectric_response": {"method": "Perturbation theory in r²SCAN+rVV10 by our DFT code, on a shifted 2×2×2 mesh, with the ions' part from the harmonic modes at Γ. One soft mode can dominate that part in a cell.", "known_error": "These weren't themselves checked against measurements. In 356 oxide cells both constants were a median 2% above those of a method in VASP, whose static constant erred by about 25% against measured oxides. That one was 1.6 to 1.8 times too high for five of nine films with much La or Zr, and only 0.4 to 0.6 of the four highest measured constants, those of Nb₂O₅, SrTa₂O₆, LaLuO₃ and a bismuth borate.", "electronic_dielectric_constant": 3.07, "static_dielectric_constant": 5.76, "mean_born_charges_e": {"B": 2.09, "N": -2.12, "O": -1.83, "Si": 3.26}}, "notes_on_the_results": {"caution": ["In this cell, as last relaxed in r²SCAN+rVV10 by our DFT code, boron has only two neighbours within 2 Å at 1 of 10 sites. The learned potential's fast quench often leaves such atoms, which a real glass needn't have. In r²SCAN+rVV10, cells with them typically have a harmonic mode at 1,800 to 2,100 cm⁻¹, which cells without them lack."]}, "run_times": ["r²SCAN+rVV10 relaxation, perturbation theory with a field and Allen–Feldman sums in our DFT code (100 atoms): 491 s on 16 vCPUs (AMD EPYC)."]}